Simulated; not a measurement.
{"formula": "BaNiCo2F8", "space_group": "P-1", "property": "altermagnetism and spin splitting", "method": {"name": "r²SCAN+U (U = 2.4 eV on Ni and 2.3 eV on Co)", "program": "dft", "known_error": "Its classing of a given order agreed with a second analysis for all 137 antiferromagnets in our tests, so it is as sure as the calculated order and structure."}, "notes": ["The remaining notes are on the crystal's structure and ground state.", "In our tests on five chlorides and bromides, the gap in r²SCAN with a U was up to 1.5 eV too narrow. We have tested no fluoride, whose gap may be several eV too narrow.", "r²SCAN+U can choose the wrong magnetic order, or give one to a crystal that really has none."], "structure": {"cell": {"a": 4.466, "b": 4.938, "c": 7.733, "alpha": 94.24, "beta": 93.21, "gamma": 92.62}, "sites": [["Ba", "1a", 0, 0, 0], ["Ni", "1b", 0, 0, 0.5], ["Co", "2i", 0.4807, 0.5303, 0.6927], ["F", "2i", 0.1384, 0.2361, 0.3182], ["F", "2i", 0.1827, 0.2318, 0.7131], ["F", "2i", 0.3369, 0.7326, 0.4866], ["F", "2i", 0.454, 0.7275, 0.9175]], "relaxed_in": "r²SCAN+U (U = 2.4 eV on Ni and 2.3 eV on Co)", "starting_structure": "a calculated one from the Alexandria database"}, "values": {"is_altermagnet": false, "largest_spin_moment_within_a_sphere_μB": 2.57}, "ground_state": {"method": "r²SCAN+U", "program": "dft", "energy_above_hull_meV_per_atom": 107, "magnetic_order": "antiferromagnetic"}, "notes_on_the_results": {"notes": ["In the calculated order, spins are parallel out to 2.99 Å, and opposed in all of the Co–Ni pairs at 3.50 Å and in all at 3.58 Å. The real crystal's pattern can be another.", "It isn't an altermagnet, since a translation takes one spin's atoms to the other's, which makes the two spins' bands the same at every k-point. None of the orders that were searched is one."]}}